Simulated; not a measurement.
{"formula": "La2Fe6Co6P7", "space_group": "P-6", "property": "relaxed structure and formation energy", "method": {"name": "r²SCAN", "program": "dft", "known_error": "On magnetic metals in our tests, it missed measured formation enthalpies by 0.08 eV per atom and volumes by 2% on average. Its competing phases and elements may have used any of our builds. Put on one zero, their energies agreed within 0.13 meV per atom in nine of ten, but about one magnetic run in fifty ended in another state."}, "notes": ["A learned potential took the relaxation's first steps, and DFT finished it. No distortion of lower symmetry was looked for, except any that an order of spins or orbitals brings, so the crystal may be unstable against one.", "The hull is built from a list of measured and predicted phases of these elements, in the same method. Most of those were relaxed by a learned potential and then loosely by DFT, which in a few left the potential's cell as it was.", "In our tests the cohesive energies of 22 transition metals missed by 0.4 eV per atom on average, and a compound carries its elements' errors in proportion.", "The states at the Fermi level are averaged over about 0.1 eV.", "A label such as La1 counts that element's sites, in the structure's order.", "Our list of phases has no other structure of this formula, so none was compared.", "r²SCAN puts the magnetic metals Cr, Fe and Co too low in energy beside many of their compounds, so one that has been made can seem unstable, most of all where that element is among its competing phases. In our tests, the formation energies of CoSb, Co₂P, Zr₂Co, HfCo₂, FeGe, FeSi and Cr₃Si lay about 0.1 to 0.2 eV per atom above measured ones, but those of Pt's alloys with Cr or Fe (CrPt₃, FePt, FePt₃ and Fe₃Pt) lay about as far below.", "r²SCAN can give a metal moments that are too large, or that the real one lacks, and can choose the wrong order."], "caution": "Some of these results are doubtful; see the notes after them.", "structure": {"cell": {"a": 9.141, "c": 3.682}, "sites": [["La", "1a", 0, 0, 0], ["La", "1d", "1/3", "2/3", 0.5], ["Fe", "3j", 0.0971, 0.3829, 0], ["Fe", "3j", 0.4543, 0.2412, 0], ["Co", "3k", 0.0394, 0.7628, 0.5], ["Co", "3k", 0.5145, 0.0641, 0.5], ["P", "1f", "2/3", "1/3", 0.5], ["P", "3j", 0.0605, 0.6234, 0], ["P", "3k", 0.2645, 0.0381, 0.5]], "relaxed_in": "r²SCAN", "before_relaxation": {"source": "a guess, made by putting other elements into another crystal's structure, and relaxing or resizing it with learned potentials", "space_group": "P-6", "cell": {"a": 9.113, "c": 3.665}, "sites": [["La", "1a", 0, 0, 0], ["La", "1d", "1/3", "2/3", 0.5], ["Fe", "3j", 0.0967, 0.381, 0], ["Fe", "3j", 0.4521, 0.2386, 0], ["Co", "3k", 0.036, 0.7612, 0.5], ["Co", "3k", 0.5158, 0.0632, 0.5], ["P", "1f", "2/3", "1/3", 0.5], ["P", "3j", 0.0613, 0.6245, 0], ["P", "3k", 0.263, 0.0315, 0.5]]}}, "values": {"formation_energy_eV_per_atom": -0.582, "energy_above_hull_meV_per_atom": 94, "cohesive_energy_eV_per_atom": 4.77, "band_gap_eV": 0.0, "states_at_fermi_level_per_eV_per_atom": 0.46, "unenhanced_sommerfeld_coefficient_mJ_per_K2_per_mol_of_atoms": 1.08, "density_g_per_cm3": 7.38, "volume_Å3_per_atom": 12.69, "magnetic_order": "ferrimagnetic", "kind_of_order_is_decided_in_this_method": false, "net_moment_μB_per_formula_unit": 3.72, "dimensions_of_bonding": 3, "is_polar": false, "nearest_neighbours_Å": {"Co–P": 2.14, "Fe–P": 2.23, "La–P": 2.92}, "neighbours": {"La1": "6 P at 2.92 Å, 6 Co at 3.00 Å, 3 Fe at 3.15 Å and 2 La at 3.68 Å [LaP₆ trigonal prism; 3 more P at 3.75 Å]", "La2": "6 P at 2.96 Å, 6 Fe at 3.03 Å, 6 Co (3 at 3.15 and 3 at 3.22 Å) and 2 La at 3.68 Å [LaP₆ trigonal prism; 3 more P at 3.75 Å]", "Fe1": "4 P (2 at 2.28, 1 at 2.35 and 1 at 2.38 Å), 4 Co (2 at 2.62 and 2 at 2.69 Å), 1 Fe at 2.68 Å and 3 La (2 at 3.03 and 1 at 3.15 Å) [FeP₄ tetrahedron, angles 107 to 116°]", "Fe2": "5 P (1 at 2.23, 2 at 2.50 and 2 at 2.57 Å), 3 Fe (1 at 2.68 and 2 at 2.92 Å) and 6 Co (4 at 2.68 and 2 at 2.84 Å)", "Co1": "4 P (2 at 2.30 and 2 at 2.32 Å), 1 Co at 2.52 Å, 4 Fe (2 at 2.69 and 2 at 2.84 Å) and 3 La (2 at 3.00 and 1 at 3.22 Å) [CoP₄ tetrahedron, angles 106 to 116°]", "Co2": "4 P (1 at 2.14, 1 at 2.18 and 2 at 2.32 Å), 1 Co at 2.52 Å, 6 Fe (2 at 2.62 and 4 at 2.68 Å) and 1 La at 3.15 Å [CoP₄ tetrahedron, angles 100 to 113°]", "P1": "3 Co at 2.14 Å and 6 Fe at 2.50 Å [PCo₃Fe₆ tricapped trigonal prism]", "P2": "3 Fe (1 at 2.23, 1 at 2.35 and 1 at 2.38 Å), 4 Co (2 at 2.30 and 2 at 2.32 Å) and 2 La at 2.96 Å", "P3": "3 Co (1 at 2.18 and 2 at 2.32 Å), 4 Fe (2 at 2.28 and 2 at 2.57 Å) and 2 La at 2.92 Å"}, "lowest_mixture_of_other_formulas": [{"formula": "FeCoP", "space_group": "Pnma", "share_of_atoms": 0.714, "formation_energy_eV_per_atom": -0.432, "structure_is_from": "the Materials Project"}, {"formula": "LaP", "space_group": "Fm-3m", "share_of_atoms": 0.191, "formation_energy_eV_per_atom": -1.823, "structure_is_from": "the Materials Project"}, {"formula": "FeCo", "space_group": "Pm-3m", "share_of_atoms": 0.095, "formation_energy_eV_per_atom": -0.219, "structure_is_from": "the Materials Project"}], "energy_above_that_mixture_meV_per_atom": 94}, "notes_on_the_results": {"notes": ["Through its 6 P, La1 shares faces with 2 La, edges with 6 Fe and 6 Co, and corners with 12 Fe and 6 Co. Through its 6 P, La2 shares faces with 2 La, edges with 6 Fe and 6 Co, and corners with 6 Fe and 12 Co. Through its 4 P, Fe1 shares edges with 3 La, 1 Fe and 4 Co, and corners with 2 La, 8 Fe (Fe–P–Fe 108 to 139°) and 6 Co. Through its 5 P, Fe2 shares edges with 1 La, 5 Fe and 6 Co, and corners with 4 La, 8 Fe (Fe–P–Fe 111 to 141°) and 4 Co. Through its 4 P, Co1 shares edges with 3 La, 4 Fe and 1 Co, and corners with 2 La, 6 Fe and 8 Co (Co–P–Co 106 to 150°). Through its 4 P, Co2 shares edges with 1 La, 6 Fe and 1 Co, and corners with 4 La, 4 Fe and 8 Co (Co–P–Co 105 to 150°).", "The formation energy is relative to double hcp La, ferromagnetic bcc Fe, ferromagnetic fcc Co (lower in r²SCAN than its usual form) and black P (measured enthalpies usually start from red P or else from white P, which lies higher).", "The relaxed crystal is itself among the listed phases, one built by analogy with a form of Er₂Fe₆Co₆P₇.", "The magnetic order is undecided, since the lowest states are too close to rank with confidence."]}, "run_times": {"relaxation_and_ground_state": ["The learned potential PET-OMat, first guess at the structure, which DFT may not use (21 atoms): 11 s on 4 vCPUs (AMD EPYC).", "r²SCAN single point (21 atoms, 63 k-points, spin-polarised): 5.5 min on 16 vCPUs (Intel Xeon).", "r²SCAN relaxation, 6 runs (spin-polarised): from 83 s (21 atoms, 160 k-points, 6 steps) to 4.7 min (42 atoms, 84 k-points, 6 steps) on 16 vCPUs, summing to 14 min.", "r²SCAN single point, 93 runs: from 14 s (21 atoms, 275 k-points, spin-polarised, light settings) to 9.4 min (42 atoms, 252 k-points, spin-polarised) on 16 vCPUs, summing to 2.8 h.", "r²SCAN single point with band energies (21 atoms, 504 k-points, bands at 132 k-points, spin-polarised): 3.2 min on 16 vCPUs (Intel Xeon).", "Together these used 51 vCPU-hours."]}}